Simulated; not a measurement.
{"formula": "Ba3CaCo2O8", "space_group": "P-3m1", "property": "lattice thermal conductivity", "of": {"temperature_K": 300}, "method": {"name": "harmonic phonons by finite displacements in r²SCAN+U", "program": "Our DFT code for the forces and phonopy 4.13 for the interpolation, with our own scripts for the force constants and sums", "known_error": "In our tests of r²SCAN, 11 of 136 crystals with a measured structure had an imaginary mode, and in 7 crystals whose lowest mode was at 20i to 73i cm⁻¹, VASP's lay within 9 cm⁻¹ of it."}, "notes": ["Its magnetic state has less symmetry than its space group, as has any distortion that comes with it, which can split modes, and where it makes two kinds of one named point, the softer is listed.", "The remaining notes are on the crystal's structure and ground state.", "In our tests on oxides, the gap in r²SCAN with a U missed measured ones by 0.5 eV on average, and was about as often too wide as too narrow.", "r²SCAN+U can choose the wrong magnetic order, or give one to a crystal that really has none."], "caution": "Some of these results are doubtful; see the notes after them.", "structure": {"cell": {"a": 5.906, "c": 7.522}, "sites": [["Ba", "1a", 0, 0, 0], ["Ba", "2d", "1/3", "2/3", 0.3451], ["Ca", "1b", 0, 0, 0.5], ["Co", "2d", "1/3", "2/3", 0.787], ["O", "2d", "1/3", "2/3", 0.0186], ["O", "6i", 0.1719, 0.8281, 0.6918]], "relaxed_in": "r²SCAN+U (U = 2.3 eV on Co)", "starting_structure": "a calculated one from the Alexandria database"}, "values": {"conductivity_W_per_m_K": null}, "ground_state": {"method": "r²SCAN+U", "program": "our DFT code", "energy_above_hull_meV_per_atom": 33, "magnetic_order": "antiferromagnetic"}, "notes_on_the_results": {"notes": ["No conductivity was calculated, since the Boltzmann equation needs every phonon to be real.", "There are imaginary modes at 6 of the 6 wavevectors that were calculated. The lowest calculated mode is 67i cm⁻¹ at A. It has 60% of its kinetic energy on O and 39% on Ba, and moves the atoms mostly perpendicular to c. O moves furthest. So the crystal would distort at 0 K, unless zero-point motion prevents it. Heat can make such a structure stable, which harmonic phonons can't show."]}, "run_times": {"this_property": ["Our DFT code, r²SCAN+U single point, 117 runs (spin-polarised): from 19 s (28 atoms, 64 k-points) to 86 s (56 atoms, 32 k-points) on 16 vCPUs (AMD EPYC), summing to 1.8 h.", "Our DFT code, PBEsol+U single point (28 atoms, 24 k-points, spin-polarised): 22 s on 4 vCPUs (AMD EPYC).", "Our DFT code, PBEsol+U single point (28 atoms, 90 k-points, spin-polarised): 20 s on 16 vCPUs (AMD EPYC).", "Our DFT code, PBEsol+U relaxation (28 atoms, 24 k-points, spin-polarised, 10 steps): 21 s on 16 vCPUs (AMD EPYC).", "Our DFT code, PBEsol+U single point with band energies, 2 runs (28 atoms, 90 k-points, spin-polarised): 33 s (bands at 35 k-points) and 45 s (bands at 73 k-points) on 16 vCPUs (AMD EPYC).", "Our DFT code, PBEsol+U DFPT permittivity and Born charges with their ground state (28 atoms, 60 k-points, further k-points of its own for the field's response, spin-polarised): 93 s on 16 vCPUs (AMD EPYC).", "phonopy, phonon spectrum and thermal properties from given force constants (14 atoms): 15 s on 4 vCPUs (Intel Xeon).", "phonopy, phonon density of states from given force constants (14 atoms): 6 s on 4 vCPUs (Intel Xeon).", "Together these used 30 vCPU-hours."]}}